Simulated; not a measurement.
{"material": "amorphous Si₂Ta₂O₉ on SiGe₃", "family": "amorphous insulators on silicon, germanium and other cubic channels", "design": {"channel": "SiGe3", "host": "Ta", "guest": "Si", "share": 0.5, "nitrogen": 0}, "what": "one periodic stack of amorphous Si₂Ta₂O₉ and SiGe₃(001), with two interfaces", "formula": "Ta20Ge64O106Si44", "method": "A stack is periodic, with two abrupt interfaces on SiGe₃(001), and has no native oxide, interlayer, hydrogen or fixed charge. The insulator has just enough extra anions to take the electrons of the faces' cut bonds. The channel is an unstrained, ordered cell of eight atoms, and not a random alloy. The insulator was melted and quenched between the faces by the learned potential PET-MAD, with every mass set to 25 u, under restraints that keep the channel whole, its back bonds free of anions, the anions apart and the film unpolarised. Then r²SCAN relaxed it for up to about eight steps at one k-point, with the channel's inner planes held, and lined up the two sides by the potentials at their atoms. The insulator's edges are medians over 6 cells of the glass alone, which PET-MAD quenched and r²SCAN relaxed. They are from PBE0 with 1/ε∞ of exact exchange, in one snapshot of PET-MAD's zero-point and 300 K vibrations. The channel's edges are HSE06's at r²SCAN's lattice, with the valence edge raised as spin–orbit coupling raises r²SCAN's. The code is our DFT code, but for the channel's lattice and spin–orbit shift and the glass's ε∞, which are VASP's.", "check_against_measurements": {"summary": "This method failed its check, against internal photoemission from one group on 12 channels and photoemission from seven groups on silicon. Between channels, a change in the insulator's conduction edge over the channel's valence edge was 0.68 eV off (root mean square), where 0.5 was allowed and predicting no change gives 0.70. A change of insulator was 0.69 eV off for electrons, against 0.64, and 0.87 for holes, against 0.92. Without silica, both were about twice as far off as predicting no change. Against internal photoemission, the conduction edges of insulators other than silica lay 0.5 eV too low on silicon, on average, and 0.5 eV too high on germanium. Barriers for holes were 0.7 eV too high on average, and Al₂O₃'s and HfO₂'s on silicon 0.9 to 2.3 eV too high. Nine of the alloy channels weren't compared, SiGe among them. The channel's gap, which the barrier for electrons subtracts, is unchecked, as are the density, the permittivity and the bonds.", "properties": {}}, "caveats": ["The potential feels no long-range field, and it sets where the ions near the interface end up, and so the interface's dipole. Melting eight pairs again in r²SCAN moved their mean barriers by up to 0.7 eV, and the standard errors leave that out.", "A stack has a gap if r²SCAN gives it over 0.3 eV at its one k-point. The others are averaged in, and the mean is unsound if they are the majority.", "By our own rule, a cell is partly crystallised if its cations' strongest Bragg peak is over half a perfect crystal's. Glassy ones have 0.15 to 0.4 of it, and some lie between.", "The hybrid's gaps of these glasses can miss those of real films by about 2 eV either way. Silica's is 9.9 eV against a measured 8.9 (Afanas'ev and Stesmans, 2000)."], "this_stack": {"electron_barrier_ev": 1.956, "hole_barrier_ev": 3.985, "r2scan_gap_at_one_k_point_ev": 0.65}, "mean_of_all_stacks": {"electron_barrier_ev": 1.589, "hole_barrier_ev": 4.35, "percent_with_a_gap": 100.0}, "partly_crystallised": false, "strongest_bragg_peak_of_the_cations": 0.195, "mean_atom_of_the_channel_faces": {"bonds_to_insulator_anions": 2.062, "bonds_to_insulator_cations": 0.0, "bonds_along_the_face": 0.0, "share_with_under_four_bonds": 0.062}, "largest_force_left_ev_angstrom": 0.124, "quench_ps": 13.8, "structure_from_learned_potential": {"lattice_angstrom": [[11.229, 0.0, 0.0], [0.0, 11.229, 0.0], [0.0, 0.0, 34.257]], "sites_fractional": [["Ge", 0.0112, 0.0198, 0.3979], ["Ge", 0.2137, 0.2292, 0.4127], ["Ge", 0.0163, 0.5209, 0.395], ["Ge", 0.2048, 0.7409, 0.4009], ["Ge", 0.5202, 0.9964, 0.4157], ["Ge", 0.7156, 0.227, 0.4122], ["Ge", 0.5142, 0.5595, 0.4172], ["Ge", 0.7535, 0.7456, 0.4102], ["Ge", 0.3726, 0.1174, 0.3758], ["Ge", 0.3699, 0.634, 0.369], ["Ge", 0.8603, 0.1348, 0.3662], ["Ge", 0.8719, 0.6358, 0.3623], ["Si", 0.1336, 0.3723, 0.3652], ["Si", 0.1196, 0.8833, 0.3586], ["Si", 0.6133, 0.3843, 0.3756], ["Si", 0.6332, 0.8794, 0.3695], ["Si", 0.2569, 0.0044, 0.3277], ["Si", 0.2553, 0.5002, 0.3279], ["Si", 0.7487, 0.9993, 0.3275], ["Si", 0.7426, 0.4957, 0.3302], ["Ge", 0.9989, 0.2535, 0.3272], ["Ge", 0.9989, 0.7541, 0.323], ["Ge", 0.4969, 0.2525, 0.3328], ["Ge", 0.5039, 0.756, 0.329], ["Ge", 0.1264, 0.1236, 0.2868], ["Ge", 0.3736, 0.3764, 0.2868], ["Ge", 0.1264, 0.6236, 0.2868], ["Ge", 0.3736, 0.8764, 0.2868], ["Ge", 0.6264, 0.1236, 0.2868], ["Ge", 0.8736, 0.3764, 0.2868], ["Ge", 0.6264, 0.6236, 0.2868], ["Ge", 0.8736, 0.8764, 0.2868], ["Ge", 0.0014, 0.9986, 0.2449], ["Ge", 0.2486, 0.2514, 0.2449], ["Ge", 0.0014, 0.4986, 0.2449], ["Ge", 0.2486, 0.7514, 0.2449], ["Ge", 0.5014, 0.9986, 0.2449], ["Ge", 0.7486, 0.2514, 0.2449], ["Ge", 0.5014, 0.4986, 0.2449], ["Ge", 0.7486, 0.7514, 0.2449], ["Ge", 0.3736, 0.1236, 0.204], ["Ge", 0.3736, 0.6236, 0.204], ["Ge", 0.8736, 0.1236, 0.204], ["Ge", 0.8736, 0.6236, 0.204], ["Si", 0.1264, 0.3764, 0.204], ["Si", 0.1264, 0.8764, 0.204], ["Si", 0.6264, 0.3764, 0.204], ["Si", 0.6264, 0.8764, 0.204], ["Si", 0.2486, 0.9986, 0.1639], ["Si", 0.2486, 0.4986, 0.1639], ["Si", 0.7486, 0.9986, 0.1639], ["Si", 0.7486, 0.4986, 0.1639], ["Ge", 0.0014, 0.2514, 0.1639], ["Ge", 0.0014, 0.7514, 0.1639], ["Ge", 0.5014, 0.2514, 0.1639], ["Ge", 0.5014, 0.7514, 0.1639], ["Ge", 0.1264, 0.1236, 0.1229], ["Ge", 0.3736, 0.3764, 0.1229], ["Ge", 0.1264, 0.6236, 0.1229], ["Ge", 0.3736, 0.8764, 0.1229], ["Ge", 0.6264, 0.1236, 0.1229], ["Ge", 0.8736, 0.3764, 0.1229], ["Ge", 0.6264, 0.6236, 0.1229], ["Ge", 0.8736, 0.8764, 0.1229], ["Ge", 0.9951, 0.01, 0.0823], ["Ge", 0.2495, 0.2529, 0.0758], ["Ge", 0.0028, 0.4944, 0.0802], ["Ge", 0.2556, 0.7487, 0.0845], ["Ge", 0.5058, 0.9978, 0.0765], ["Ge", 0.7504, 0.25, 0.0797], ["Ge", 0.5003, 0.4947, 0.0812], ["Ge", 0.7455, 0.753, 0.0816], ["Ge", 0.3727, 0.115, 0.033], ["Ge", 0.3765, 0.6277, 0.0414], ["Ge", 0.8578, 0.1059, 0.0366], ["Ge", 0.8489, 0.6027, 0.0431], ["Si", 0.1297, 0.3908, 0.0328], ["Si", 0.1352, 0.885, 0.0507], ["Si", 0.6384, 0.3897, 0.0401], ["Si", 0.6425, 0.8722, 0.0337], ["Si", 0.2395, 0.9673, 0.9972], ["Si", 0.2145, 0.5732, 0.9968], ["Si", 0.7897, 0.9076, 0.9809], ["Si", 0.7915, 0.4825, 0.9803], ["Ge", 0.9753, 0.2625, 0.0009], ["Ge", 0.0001, 0.7487, 0.0233], ["Ge", 0.5252, 0.2485, 0.0007], ["Ge", 0.5597, 0.6887, 0.0046], ["O", 0.8068, 0.3856, 0.5613], ["O", 0.6304, 0.1443, 0.9812], ["O", 0.5015, 0.7234, 0.9558], ["O", 0.8549, 0.3576, 0.9879], ["O", 0.5854, 0.0261, 0.9154], ["Ta", 0.438, 0.2409, 0.7416], ["O", 0.9312, 0.2713, 0.8487], ["O", 0.4857, 0.5161, 0.9011], ["O", 0.9348, 0.4668, 0.8049], ["O", 0.8246, 0.4812, 0.4922], ["O", 0.2748, 0.1951, 0.7497], ["Si", 0.1362, 0.3014, 0.4962], ["O", 0.5752, 0.5991, 0.6021], ["Si", 0.9404, 0.6827, 0.6356], ["O", 0.8429, 0.6618, 0.7501], ["O", 0.1279, 0.0349, 0.7233], ["Ta", 0.4519, 0.5576, 0.7787], ["O", 0.8998, 0.1619, 0.5522], ["O", 0.2773, 0.7703, 0.505], ["Ta", 0.358, 0.7493, 0.9326], ["O", 0.9266, 0.8909, 0.8547], ["O", 0.7059, 0.0932, 0.66], ["O", 0.0573, 0.6068, 0.6194], ["Si", 0.4071, 0.8548, 0.7676], ["Si", 0.0428, 0.9115, 0.8826], ["O", 0.5076, 0.1743, 0.7836], ["O", 0.1919, 0.4323, 0.6209], ["O", 0.664, 0.8088, 0.5865], ["O", 0.097, 0.6599, 0.9923], ["O", 0.1424, 0.0456, 0.9737], ["O", 0.0144, 0.8233, 0.7252], ["O", 0.9291, 0.8495, 0.9857], ["O", 0.9031, 0.9513, 0.5075], ["Ta", 0.7915, 0.527, 0.7804], ["O", 0.0436, 0.043, 0.9029], ["Si", 0.8399, 0.5087, 0.5383], ["O", 0.1668, 0.9023, 0.8589], ["Si", 0.8902, 0.2811, 0.5795], ["O", 0.1414, 0.9586, 0.5061], ["O", 0.8363, 0.2451, 0.6216], ["O", 0.6514, 0.8318, 0.8763], ["Si", 0.9157, 0.8555, 0.4718], ["Ta", 0.7502, 0.27, 0.7395], ["O", 0.0053, 0.3339, 0.4797], ["O", 0.1186, 0.1776, 0.5194], ["O", 0.2864, 0.8631, 0.9675], ["O", 0.7081, 0.2253, 0.911], ["O", 0.1144, 0.6226, 0.4196], ["Ta", 0.1165, 0.4761, 0.5726], ["Si", 0.2489, 0.9818, 0.8299], ["O", 0.4432, 0.1423, 0.6908], ["O", 0.9568, 0.8231, 0.6267], ["O", 0.0649, 0.6106, 0.7462], ["O", 0.3602, 0.5924, 0.6409], ["Si", 0.022, 0.9512, 0.6286], ["Ta", 0.7822, 0.7987, 0.8442], ["O", 0.728, 0.8958, 0.8024], ["O", 0.2649, 0.5814, 0.5683], ["O", 0.4648, 0.2785, 0.8809], ["Ta", 0.7654, 0.2684, 0.8503], ["O", 0.6586, 0.6197, 0.4142], ["O", 0.728, 0.1109, 0.759], ["O", 0.4619, 0.6475, 0.4584], ["O", 0.9055, 0.4438, 0.4218], ["O", 0.1811, 0.721, 0.678], ["Si", 0.8403, 0.1525, 0.6575], ["O", 0.1722, 0.2787, 0.8391], ["O", 0.712, 0.121, 0.8366], ["Ta", 0.4409, 0.7749, 0.4943], ["O", 0.0125, 0.2249, 0.9515], ["O", 0.4247, 0.8684, 0.8986], ["Ta", 0.5443, 0.0668, 0.6552], ["Si", 0.1033, 0.1252, 0.9364], ["Si", 0.9617, 0.6868, 0.7259], ["Si", 0.3639, 0.533, 0.8757], ["O", 0.7649, 0.6539, 0.8197], ["O", 0.5272, 0.9081, 0.6507], ["O", 0.857, 0.2168, 0.6988], ["Si", 0.1796, 0.5262, 0.7467], ["O", 0.1799, 0.4022, 0.5267], ["O", 0.0402, 0.2159, 0.7691], ["O", 0.7998, 0.7755, 0.4597], ["O", 0.6019, 0.2862, 0.7185], ["O", 0.0383, 0.8073, 0.916], ["O", 0.5211, 0.0726, 0.5997], ["Si", 0.1521, 0.123, 0.7594], ["O", 0.1913, 0.4737, 0.7017], ["O", 0.7933, 0.022, 0.9508], ["O", 0.9372, 0.6495, 0.6811], ["O", 0.7544, 0.7956, 0.9506], ["O", 0.3099, 0.8612, 0.7312], ["O", 0.1573, 0.4255, 0.7788], ["O", 0.1616, 0.0418, 0.7979], ["Si", 0.6987, 0.6644, 0.5895], ["Ta", 0.2026, 0.5646, 0.6561], ["Ta", 0.3008, 0.2488, 0.8764], ["O", 0.514, 0.9488, 0.7594], ["O", 0.7871, 0.2743, 0.4555], ["O", 0.7458, 0.6145, 0.5478], ["Ta", 0.5249, 0.9024, 0.5866], ["O", 0.4954, 0.9031, 0.5334], ["O", 0.2313, 0.2929, 0.4599], ["Ta", 0.6232, 0.0287, 0.7951], ["O", 0.7488, 0.3258, 0.7964], ["O", 0.6826, 0.4051, 0.8683], ["O", 0.3143, 0.6641, 0.8854], ["O", 0.9771, 0.5464, 0.5481], ["Ta", 0.41, 0.6376, 0.588], ["O", 0.4204, 0.4027, 0.7527], ["O", 0.4777, 0.6703, 0.5361], ["O", 0.1442, 0.9412, 0.6532], ["O", 0.4825, 0.8975, 0.4548], ["O", 0.528, 0.987, 0.8402], ["O", 0.3335, 0.8893, 0.8067], ["O", 0.0327, 0.7726, 0.4815], ["O", 0.4069, 0.531, 0.8296], ["O", 0.8889, 0.569, 0.9574], ["O", 0.4867, 0.3193, 0.9564], ["O", 0.9371, 0.9304, 0.4319], ["O", 0.2778, 0.4223, 0.8833], ["Ta", 0.1623, 0.8757, 0.7046], ["O", 0.2185, 0.8468, 0.4396], ["Ta", 0.019, 0.0495, 0.5344], ["O", 0.4723, 0.7265, 0.7731], ["Si", 0.6803, 0.1084, 0.9385], ["O", 0.6193, 0.1135, 0.4311], ["O", 0.2854, 0.6017, 0.9571], ["O", 0.0545, 0.9899, 0.5838], ["O", 0.2987, 0.5994, 0.7549], ["O", 0.9341, 0.0485, 0.6477], ["Si", 0.8803, 0.3824, 0.4635], ["Si", 0.5451, 0.9309, 0.8828], ["O", 0.225, 0.1915, 0.9212], ["Ta", 0.5783, 0.3831, 0.9135], ["O", 0.022, 0.3371, 0.5831], ["Si", 0.164, 0.8361, 0.4838], ["O", 0.8118, 0.6457, 0.6181], ["O", 0.6823, 0.4669, 0.9499], ["O", 0.3927, 0.8028, 0.5967], ["O", 0.8123, 0.43, 0.7344], ["Ta", 0.9001, 0.7216, 0.9352], ["O", 0.3122, 0.0924, 0.8525], ["O", 0.1034, 0.1205, 0.4239], ["Ta", 0.0462, 0.3333, 0.8088], ["O", 0.6174, 0.5271, 0.7749], ["O", 0.8481, 0.6902, 0.8871]]}, "structure_after_r2scan": {"lattice_angstrom": [[11.229, 0.0, 0.0], [0.0, 11.229, 0.0], [0.0, 0.0, 34.257]], "sites_fractional": [["Ge", 0.0112, 0.0155, 0.3983], ["Ge", 0.2137, 0.2236, 0.4123], ["Ge", 0.0208, 0.5161, 0.3958], ["Ge", 0.206, 0.7369, 0.4005], ["Ge", 0.5203, 0.9892, 0.4153], ["Ge", 0.7139, 0.2175, 0.4127], ["Ge", 0.5149, 0.5525, 0.4142], ["Ge", 0.7513, 0.7371, 0.4098], ["Ge", 0.3718, 0.1116, 0.3765], ["Ge", 0.3714, 0.6336, 0.3683], ["Ge", 0.8605, 0.1301, 0.3669], ["Ge", 0.875, 0.6302, 0.3632], ["Si", 0.1355, 0.3686, 0.3655], ["Si", 0.1193, 0.8793, 0.3592], ["Si", 0.6136, 0.3767, 0.3764], ["Si", 0.6346, 0.8751, 0.3697], ["Si", 0.2548, 0.0018, 0.3275], ["Si", 0.2547, 0.499, 0.3276], ["Si", 0.7487, 0.9979, 0.3271], ["Si", 0.7421, 0.494, 0.3302], ["Ge", 0.9982, 0.2517, 0.3273], ["Ge", 0.9972, 0.7524, 0.3231], ["Ge", 0.4955, 0.2493, 0.3326], ["Ge", 0.5044, 0.7555, 0.3282], ["Ge", 0.1264, 0.1236, 0.2868], ["Ge", 0.3736, 0.3764, 0.2868], ["Ge", 0.1264, 0.6236, 0.2868], ["Ge", 0.3736, 0.8764, 0.2868], ["Ge", 0.6264, 0.1236, 0.2868], ["Ge", 0.8736, 0.3764, 0.2868], ["Ge", 0.6264, 0.6236, 0.2868], ["Ge", 0.8736, 0.8764, 0.2868], ["Ge", 0.0014, 0.9986, 0.2449], ["Ge", 0.2486, 0.2514, 0.2449], ["Ge", 0.0014, 0.4986, 0.2449], ["Ge", 0.2486, 0.7514, 0.2449], ["Ge", 0.5014, 0.9986, 0.2449], ["Ge", 0.7486, 0.2514, 0.2449], ["Ge", 0.5014, 0.4986, 0.2449], ["Ge", 0.7486, 0.7514, 0.2449], ["Ge", 0.3736, 0.1236, 0.204], ["Ge", 0.3736, 0.6236, 0.204], ["Ge", 0.8736, 0.1236, 0.204], ["Ge", 0.8736, 0.6236, 0.204], ["Si", 0.1264, 0.3764, 0.204], ["Si", 0.1264, 0.8764, 0.204], ["Si", 0.6264, 0.3764, 0.204], ["Si", 0.6264, 0.8764, 0.204], ["Si", 0.2486, 0.9986, 0.1639], ["Si", 0.2486, 0.4986, 0.1639], ["Si", 0.7486, 0.9986, 0.1639], ["Si", 0.7486, 0.4986, 0.1639], ["Ge", 0.0014, 0.2514, 0.1639], ["Ge", 0.0014, 0.7514, 0.1639], ["Ge", 0.5014, 0.2514, 0.1639], ["Ge", 0.5014, 0.7514, 0.1639], ["Ge", 0.1264, 0.1236, 0.1229], ["Ge", 0.3736, 0.3764, 0.1229], ["Ge", 0.1264, 0.6236, 0.1229], ["Ge", 0.3736, 0.8764, 0.1229], ["Ge", 0.6264, 0.1236, 0.1229], ["Ge", 0.8736, 0.3764, 0.1229], ["Ge", 0.6264, 0.6236, 0.1229], ["Ge", 0.8736, 0.8764, 0.1229], ["Ge", 0.9972, 0.008, 0.0828], ["Ge", 0.2497, 0.2489, 0.0762], ["Ge", 0.0019, 0.4941, 0.0804], ["Ge", 0.2539, 0.7494, 0.0858], ["Ge", 0.5046, 0.9993, 0.0774], ["Ge", 0.7528, 0.2471, 0.0793], ["Ge", 0.5066, 0.4908, 0.0808], ["Ge", 0.7485, 0.7473, 0.0819], ["Ge", 0.3693, 0.1081, 0.0322], ["Ge", 0.3623, 0.6145, 0.0446], ["Ge", 0.8583, 0.0979, 0.0366], ["Ge", 0.8506, 0.6018, 0.042], ["Si", 0.126, 0.3825, 0.0334], ["Si", 0.1336, 0.8808, 0.0504], ["Si", 0.6394, 0.3823, 0.0375], ["Si", 0.6511, 0.8824, 0.0358], ["Si", 0.2404, 0.9549, 0.9976], ["Si", 0.208, 0.5606, 0.999], ["Si", 0.7888, 0.9035, 0.9818], ["Si", 0.7814, 0.4661, 0.9833], ["Ge", 0.9751, 0.2519, 0.0019], ["Ge", 0.9995, 0.7454, 0.0243], ["Ge", 0.5213, 0.2384, 0.0013], ["Ge", 0.512, 0.734, 0.0128], ["O", 0.8005, 0.3715, 0.5612], ["O", 0.6228, 0.13, 0.9816], ["O", 0.5017, 0.7019, 0.9617], ["O", 0.8548, 0.3446, 0.9879], ["O", 0.5798, 0.0132, 0.9157], ["Ta", 0.4297, 0.2239, 0.7413], ["O", 0.9236, 0.2552, 0.8482], ["O", 0.4778, 0.5047, 0.9027], ["O", 0.9302, 0.4515, 0.8048], ["O", 0.8218, 0.469, 0.492], ["O", 0.2671, 0.1769, 0.7511], ["Si", 0.1353, 0.2889, 0.4958], ["O", 0.5695, 0.582, 0.6017], ["Si", 0.9339, 0.6664, 0.6347], ["O", 0.8413, 0.6474, 0.7516], ["O", 0.1216, 0.0165, 0.7228], ["Ta", 0.4462, 0.5429, 0.7785], ["O", 0.8946, 0.1494, 0.5499], ["O", 0.274, 0.7538, 0.5039], ["Ta", 0.3592, 0.7283, 0.9345], ["O", 0.9249, 0.8736, 0.8545], ["O", 0.6974, 0.0749, 0.6592], ["O", 0.0494, 0.5847, 0.6214], ["Si", 0.402, 0.8402, 0.7668], ["Si", 0.0394, 0.8947, 0.8832], ["O", 0.4989, 0.157, 0.7832], ["O", 0.1897, 0.4143, 0.6202], ["O", 0.6589, 0.7926, 0.5872], ["O", 0.096, 0.6522, 0.9942], ["O", 0.1469, 0.0271, 0.9713], ["O", 0.0187, 0.8019, 0.7288], ["O", 0.927, 0.8465, 0.9865], ["O", 0.9007, 0.9358, 0.5092], ["Ta", 0.787, 0.5107, 0.7804], ["O", 0.0386, 0.0277, 0.9029], ["Si", 0.8342, 0.4942, 0.5379], ["O", 0.1643, 0.8857, 0.8597], ["Si", 0.8839, 0.265, 0.5782], ["O", 0.1405, 0.9426, 0.508], ["O", 0.8301, 0.223, 0.6198], ["O", 0.6528, 0.8194, 0.8774], ["Si", 0.9146, 0.847, 0.4715], ["Ta", 0.746, 0.2543, 0.7382], ["O", 0.0037, 0.3249, 0.4814], ["O", 0.1177, 0.1639, 0.5185], ["O", 0.2963, 0.8463, 0.9706], ["O", 0.6994, 0.2144, 0.9114], ["O", 0.12, 0.6169, 0.4205], ["Ta", 0.1102, 0.4592, 0.5726], ["Si", 0.2413, 0.9658, 0.8292], ["O", 0.4351, 0.126, 0.6915], ["O", 0.9546, 0.8045, 0.6228], ["O", 0.0553, 0.5781, 0.7414], ["O", 0.3584, 0.5765, 0.6401], ["Si", 0.0157, 0.934, 0.6275], ["Ta", 0.7808, 0.782, 0.8446], ["O", 0.7232, 0.8818, 0.8035], ["O", 0.2548, 0.5716, 0.5695], ["O", 0.4584, 0.2661, 0.8806], ["Ta", 0.7579, 0.2563, 0.8495], ["O", 0.6589, 0.6123, 0.418], ["O", 0.7235, 0.098, 0.7601], ["O", 0.4556, 0.63, 0.4575], ["O", 0.91, 0.4383, 0.4227], ["O", 0.1756, 0.7013, 0.6784], ["Si", 0.8317, 0.1319, 0.6561], ["O", 0.1635, 0.2613, 0.8384], ["O", 0.6985, 0.11, 0.8371], ["Ta", 0.4366, 0.7602, 0.4914], ["O", 0.0123, 0.2085, 0.9529], ["O", 0.4295, 0.8453, 0.901], ["Ta", 0.5349, 0.0497, 0.6549], ["Si", 0.1007, 0.1105, 0.9358], ["Si", 0.9578, 0.6695, 0.7256], ["Si", 0.3588, 0.5194, 0.8756], ["O", 0.7629, 0.636, 0.8208], ["O", 0.521, 0.8917, 0.6518], ["O", 0.8496, 0.1998, 0.6969], ["Si", 0.1764, 0.5038, 0.7451], ["O", 0.179, 0.386, 0.528], ["O", 0.0307, 0.1964, 0.7683], ["O", 0.7978, 0.7705, 0.459], ["O", 0.5965, 0.2701, 0.7189], ["O", 0.0311, 0.7928, 0.9172], ["O", 0.5105, 0.0542, 0.5997], ["Si", 0.1435, 0.1043, 0.7591], ["O", 0.2013, 0.4529, 0.7007], ["O", 0.7889, 0.0139, 0.9504], ["O", 0.9218, 0.648, 0.6809], ["O", 0.7481, 0.7877, 0.9538], ["O", 0.3075, 0.8466, 0.73], ["O", 0.151, 0.4035, 0.7772], ["O", 0.1502, 0.0238, 0.798], ["Si", 0.6923, 0.648, 0.589], ["Ta", 0.2026, 0.5462, 0.6553], ["Ta", 0.2959, 0.2338, 0.8748], ["O", 0.5102, 0.9329, 0.7594], ["O", 0.7894, 0.2639, 0.4554], ["O", 0.7394, 0.5992, 0.5473], ["Ta", 0.5195, 0.8864, 0.5849], ["O", 0.493, 0.8859, 0.5323], ["O", 0.2311, 0.2855, 0.4601], ["Ta", 0.6181, 0.0131, 0.7954], ["O", 0.7435, 0.3123, 0.7957], ["O", 0.6739, 0.392, 0.8669], ["O", 0.3067, 0.6487, 0.8874], ["O", 0.9706, 0.5316, 0.5492], ["Ta", 0.4052, 0.6232, 0.5861], ["O", 0.4143, 0.3863, 0.7535], ["O", 0.4722, 0.6577, 0.5353], ["O", 0.1366, 0.9221, 0.6528], ["O", 0.4797, 0.8851, 0.4538], ["O", 0.5224, 0.9675, 0.8404], ["O", 0.3266, 0.8748, 0.8056], ["O", 0.0302, 0.7614, 0.4808], ["O", 0.4062, 0.5218, 0.8302], ["O", 0.8782, 0.559, 0.96], ["O", 0.4828, 0.3051, 0.9561], ["O", 0.9404, 0.9313, 0.4346], ["O", 0.2712, 0.4085, 0.8811], ["Ta", 0.1589, 0.8575, 0.7041], ["O", 0.2176, 0.8412, 0.44], ["Ta", 0.0169, 0.0369, 0.5338], ["O", 0.4652, 0.7114, 0.7724], ["Si", 0.6733, 0.0972, 0.9387], ["O", 0.6171, 0.1057, 0.4327], ["O", 0.2827, 0.5865, 0.9595], ["O", 0.0498, 0.9833, 0.5844], ["O", 0.2887, 0.5831, 0.757], ["O", 0.9246, 0.025, 0.6485], ["Si", 0.8812, 0.3727, 0.4631], ["Si", 0.544, 0.9149, 0.8834], ["O", 0.2205, 0.1793, 0.9199], ["Ta", 0.5739, 0.3701, 0.9136], ["O", 0.015, 0.3215, 0.5838], ["Si", 0.1618, 0.8236, 0.4834], ["O", 0.8054, 0.6272, 0.6176], ["O", 0.6792, 0.4505, 0.9493], ["O", 0.3887, 0.7873, 0.5967], ["O", 0.807, 0.4153, 0.734], ["Ta", 0.8907, 0.7102, 0.9376], ["O", 0.3059, 0.0765, 0.8515], ["O", 0.1014, 0.1181, 0.4245], ["Ta", 0.039, 0.315, 0.8077], ["O", 0.6124, 0.5136, 0.7754], ["O", 0.8376, 0.6786, 0.8895]]}, "definitions": "The barrier for holes is the channel's valence edge less the insulator's, and that for electrons is the insulator's conduction edge less the channel's. By our own rule, the glass's valence edge passes over one filled level for every 20 anions, which in oxides usually puts it 0.2 to 0.7 eV under the highest, and with nitrogen can put it further. Its conduction edge passes over up to as many empty levels that are spread over fewer than ten atoms.", "run_times": ["r²SCAN and HSE06 on the channel's crystal in our DFT code (8 atoms): 227 s on 16 vCPUs (AMD EPYC).", "melt, quench and vibrations of the glass with PET-MAD, 6 runs (104 atoms): 1,718 to 2,191 s each on 4 vCPUs (AMD EPYC).", "r²SCAN relaxation of the glass in our DFT code, 6 runs (104 atoms): 182 to 539 s each on 16 vCPUs (AMD EPYC, Intel Xeon).", "levels of the glass in our DFT code, once with HSE06 and twice with dielectric-dependent PBE0, 6 runs (104 atoms): 229 to 577 s each on 16 vCPUs (AMD EPYC, Intel Xeon).", "melt and quench of the insulator on the channel with PET-MAD, 10 runs (234 atoms): 808 to 2,080 s each on 16 vCPUs (AMD EPYC).", "r²SCAN relaxation of the stack in our DFT code, 10 runs (234 atoms): 269 to 484 s each on 16 vCPUs (AMD EPYC, Intel Xeon)."]}